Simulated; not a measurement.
{"formula": "MgFe2RuC", "space_group": "P4/mmm", "property": "plasma frequency and Fermi velocity", "method": {"name": "r²SCAN", "program": "The DFT code and BoltzTraP2 26.3.1", "known_error": "In our tests on 28 metals, its plasma frequencies missed the measured ones by 13% in the median and were mostly too high, most of all in the magnets Fe and FeSn, at 1.7 and 2.6 times the measured."}, "notes": ["BoltzTraP2 interpolated the bands from 1836 irreducible k-points. The sums over the Fermi surface are at 300 K, without spin–orbit coupling, averaged over magnetic domains. The plasma frequency is Drude's, unscreened. All electrons are taken to have one mean free path λ, which isn't calculated. Correlations that make electrons heavier are left out.", "These are the figures of the magnetic order that is given, and can change much with that order.", "The remaining notes are on the crystal's structure and ground state.", "r²SCAN puts the magnetic metals Cr, Fe and Co too low in energy beside many of their compounds, so one that has been made can seem unstable, most of all where that element is among its competing phases.", "r²SCAN can give a metal moments that are too large, or that the real one lacks, and can choose the wrong order."], "caution": "The crystal's structure or ground state is in some doubt; see the notes after the results.", "structure": {"cell": {"a": 3.889, "c": 4.05}, "sites": [["Mg", "1a", 0, 0, 0], ["Fe", "2e", 0, 0.5, 0.5], ["Ru", "1c", 0.5, 0.5, 0], ["C", "1d", 0.5, 0.5, 0.5]], "relaxed_in": "r²SCAN", "starting_structure": "a calculated one from the Alexandria database"}, "values": {"plasma_frequency_eV": 2.07, "rms_fermi_velocity_1e5_m_per_s": 2.56, "resistivity_times_mean_free_path_1e-16_ohm_m2": 31.6, "lowest_plasma_frequency_eV": 2.04, "highest_plasma_frequency_eV": 2.08, "resistivity_times_mean_free_path_along_best_axis_1e-16_ohm_m2": 31.3, "resistivity_times_mean_free_path_along_worst_axis_1e-16_ohm_m2": 32.3}, "ground_state": {"method": "r²SCAN", "program": "dft", "energy_above_hull_meV_per_atom": 116, "magnetic_order": "antiferromagnetic"}, "notes_on_the_results": {"notes": ["The plasma frequency is 2.08 eV in the ab plane and 2.04 along c, with a root mean square of 2.07. On their own k-mesh, these sums have 0.31 states per eV and atom at the Fermi level.", "The resistivity times λ is 31.3 × 10⁻¹⁶ Ω m² in the ab plane and 32.3 along c, with a harmonic mean of 31.6.", "The remaining notes are on the crystal's structure and ground state.", "In its magnetic order, a distortion strains the crystal by up to 1.3%, which is averaged out in the structure that is given."]}, "run_times": {"this_property": ["r²SCAN single point with band energies, 9 runs (10 atoms, 768 k-points, spin-polarised): from 29 s (bands at 112 k-points) to 76 s (bands at 612 k-points) on 16 vCPUs (Intel Xeon), summing to 7.3 min.", "BoltzTraP2, band interpolation and Boltzmann transport, 4 runs (10 atoms, 12 bands): from 4 s (112 irreducible k-points) to 26 s (1,836 irreducible k-points) on 4 vCPUs (Intel Xeon), summing to 42 s.", "Together these used 2.0 vCPU-hours."]}}